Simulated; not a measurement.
{"formula": "RuBe2", "space_group": "P6_3/mmc", "property": "Mössbauer parameters", "of": {"nucleus": "99Ru"}, "method": {"name": "r²SCAN", "program": "dft", "known_error": "In our tests its isomer shifts missed 11 measured ones by 0.06 mm/s on average, of a range of 1.9."}, "notes": ["The parameters are for atoms at rest. Velocities are for the γ ray of 89.4 keV. The coupling is eQVzz, for the excited level's tabulated quadrupole moment Q of +231 mb (Stone, IAEA, INDC(NDS)-0833, 2021).", "The hyperfine field rests on the calculated magnetic order, leaves out its orbital and dipolar parts, which can be as large, and isn't given as a value. In our tests on two oxides, with parallel spins, it was 0.9 and 2.9 times the measured one.", "The isomer shift is against Ru metal, from the density at the nucleus by a straight line that is fitted to the measured shifts of 11 sites. Four of those are complex ions, which we calculated in salts of our own choice. We haven't compared this nucleus's calculated couplings with measured ones.", "The gradients are those of the magnetic state, whose order, uneven filling of the orbitals or slight distortion can give a site a gradient or an asymmetry that the structure's symmetry forbids.", "The remaining notes are on the crystal's structure and ground state.", "A real form can lie above another if it is made at high pressure or temperature. DFT can also misrank two forms, as r²SCAN puts rutile above anatase, and hcp Co above bcc."], "caution": "The crystal's structure or ground state is in some doubt; see the notes after the results.", "values": {"sites": {"Ru": {"isomer_shift_mm_per_s": -0.19, "quadrupole_coupling_mm_per_s": -0.02, "Vzz_1e21_V_per_m2": -0.32, "asymmetry": 0, "Vzz_axis": "along c (towards a neighbouring Ru)", "contact_hyperfine_field_T": null}}}, "structure": {"cell": {"a": 4.322, "c": 7.016}, "sites": [["Ru", "4f", "1/3", "2/3", 0.0617], ["Be", "2a", 0, 0, 0], ["Be", "6h", 0.8308, 0.6616, 0.25]], "relaxed_in": "r²SCAN", "starting_structure": "a calculated one from the Materials Project"}, "ground_state": {"method": "r²SCAN", "program": "dft", "energy_above_hull_meV_per_atom": 91, "magnetic_order": "ferromagnetic", "kind_of_order_is_decided_in_this_method": false}, "notes_on_the_results": {"notes": ["At Ru the calculation gives a contact hyperfine field of −8.3 T, counted as positive along the crystal's net spin moment.", "By Löwdin's projections, Ru's d orbitals hold 7.12 electrons, and dxy + dx²−y² − (dxz + dyz)/2 − dz² is +0.02, with z along the axis of Vzz. These counts move charge from anions to cations, so they compare only between sites with like neighbours, and to about 0.03 electron. A positive imbalance makes Vzz more positive, but uneven p orbitals, which aren't counted, often outweigh it.", "The remaining notes are on the crystal's structure and ground state.", "The crystal lies 91 meV per atom above another structure of this formula, one from our own calculations in space group P-62m.", "The magnetic order is undecided, since the lowest states are too close to rank with confidence. DFT often gives a metal weak moments that the real one lacks, so this one's may not be real.", "The ground state leaves out spin–orbit coupling, which is strong on Ru, and can change or remove the moments, and with them the order and any gap."]}, "run_times": {"this_property": ["r²SCAN single point with electric field gradients, 2 runs (12 atoms, spin-polarised): 14 s (1,008 k-points) and 22 s (2,025 k-points) on 16 vCPUs (AMD EPYC).", "r²SCAN single point (12 atoms, 1,008 k-points, spin-polarised): 16 s on 16 vCPUs (AMD EPYC).", "Together these used 14 vCPU-minutes."]}}